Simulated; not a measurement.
{"formula": "KAcO2", "space_group": "R-3m", "property": "spin–orbit splittings at the band edges", "method": {"name": "r²SCAN with spin–orbit coupling", "program": "dft", "known_error": "In our tests on 11 semiconductors with no atom heavier than tellurium, r²SCAN's split-off energies were typically 5% under the measured ones (in Carrier and Wei, arXiv:cond-mat/0403409), while its gaps are usually too narrow, and its spin splittings have had only one test against measurement (Sakano et al., arXiv:1205.3005)."}, "notes": ["The bands, and so the gap, were made self-consistent with spin–orbit coupling, with no atom moved.", "The crystal has an inversion, which with time reversal keeps every level twofold, so no band's spins are split.", "Coordinates of k are in the reciprocal axes of the conventional cell.", "The remaining notes are on the crystal's structure and ground state.", "The gap in r²SCAN is typically 20 to 30% too narrow, by our tests.", "With spin–orbit coupling a gap in r²SCAN is usually too narrow, so it needn't be nearer the real one than the gap without."], "values": {"r²SCAN_gap_without_the_coupling_eV": 3.72, "r²SCAN_gap_with_the_coupling_eV": 3.5, "valence_top_at": "zone-boundary point k = (0, 0.5, 1)", "conduction_bottom_at": "Γ", "valence_spin_splitting_meV": 0, "valence_spin_splitting_coefficient_α_eV_Å": 0, "conduction_spin_splitting_meV": 0, "conduction_spin_splitting_coefficient_α_eV_Å": 0}, "structure": {"cell": {"a": 3.855, "c": 18.797}, "sites": [["K", "3a", 0, 0, 0], ["Ac", "3b", 0, 0, 0.5], ["O", "6c", 0, 0, 0.2325]], "relaxed_in": "r²SCAN", "starting_structure": "a calculated one from the Alexandria database"}, "ground_state": {"method": "r²SCAN", "program": "dft", "energy_above_hull_meV_per_atom": 0, "magnetic_order": "none"}, "notes_on_the_results": {"notes": ["Without the coupling, neither edge is a threefold level that lies clear of the other bands, so no split-off energy is given."]}, "run_times": {"this_property": ["r²SCAN+SOC single point with band energies (4 atoms, 108 k-points, with a search for the band edges over many further k-points): 26 s on 4 vCPUs (AMD EPYC)."]}}